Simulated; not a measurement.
{"formula": "La2Zn3Ge", "space_group": "Pmm2", "property": "Bader charges", "method": {"name": "r²SCAN, with Bader's analysis of the density", "program": "our DFT code", "known_error": "In our tests on over 100 crystals, our DFT code's and VASP's mean charges of an element differed by 0.01 e in the median, and by about 0.3 e at most, in perchlorates, where our DFT code's match a calculation with all the electrons."}, "notes": ["Sites are numbered by element in the order of the structure's list, and are given only where an element's atoms differ by 0.05 e or more.", "A Bader charge is not an oxidation state: in a salt it's usually smaller, and in an alloy it also counts how the atoms share the space.", "Our own script averages the atoms' charges, and gives any maximum of the density on a bond between two like atoms of a non-metal or metalloid to those atoms.", "Electrons between the atoms, as in an electride, count as an atom's unless the density has a maximum there."], "caution": "The crystal's structure or ground state is in some doubt; see the notes after the results.", "structure": {"cell": {"a": 4.28, "b": 4.307, "c": 7.63}, "sites": [["La", "1a", 0, 0, 0], ["La", "1b", 0, 0.5, 0.4764], ["Zn", "1c", 0.5, 0, 0.3257], ["Zn", "1c", 0.5, 0, 0.6558], ["Zn", "1d", 0.5, 0.5, 0.8163], ["Ge", "1d", 0.5, 0.5, 0.1491]], "relaxed_in": "r²SCAN", "starting_structure": "a calculated one from the Alexandria database"}, "values": {"mean_charges_e": {"La": 1.45, "Zn": -0.55, "Ge": -1.24}, "charges_of_unlike_sites_e": {"Zn1": -0.49, "Zn2": -0.63, "Zn3": -0.53}, "mean_basin_volumes_Å3": {"La": 24.4, "Zn": 21.8, "Ge": 26.5}}, "ground_state": {"method": "r²SCAN", "program": "our DFT code", "energy_above_hull_meV_per_atom": 32, "magnetic_order": "ferromagnetic", "kind_of_order_is_decided_in_this_method": false}, "notes_on_the_results": {"notes": ["The remaining notes are on the crystal's structure and ground state.", "Another structure of this formula, one from Alexandria in space group Fmmm, lies 7 meV per atom below the crystal.", "The magnetic order is undecided, since a rougher run with opposed spins, which are slight within the atomic spheres, ended near or below parallel spins and wasn't followed up. DFT often gives a metal weak moments that the real one lacks, so this one's may not be real."]}, "run_times": {"this_property": ["Our DFT code, r²SCAN single point with Bader charges, 2 runs (6 atoms, 630 k-points, spin-polarised): 2.1 to 11 min each on 4 vCPUs."]}}